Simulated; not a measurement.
{"formula": "BiInCl6", "space_group": "C2", "property": "refractive index and optical absorption", "method": {"name": "r²SCAN+rVV10 by independent particles, moved to HSE06's gap, without excitons, local fields, phonons or spin–orbit coupling", "program": "dft", "known_error": "In our tests on 54 crystals with direct gaps over 1.2 eV, it missed the refractive index measured below the gap by 3% on average, while Abbe numbers were about a quarter too high, and absorption near the edge was often only half the measured."}, "notes": ["Local fields would lower the index and the absorption most for light polarised perpendicular to its layers. In our tests on four layered semiconductors, that index less the one within the layers was 0.2 to 0.6 too high, so a large birefringence may be half the real one, and a small one many times too small or of the wrong sign. If p, d or f levels of Bi form a band edge, spin–orbit coupling mixes them, which can brighten a weak or forbidden transition, though not one that parity forbids.", "The onsets share the error of HSE06's gap. In our tests on 56 compounds of Tl, Pb or Bi, HSE06 without spin–orbit coupling missed the measured gap by 0.5 eV on average, and was usually too wide.", "Coordinates of k are in the reciprocal axes of the conventional cell.", "The remaining notes are on the crystal's structure and ground state.", "Without spin–orbit coupling, the gap in r²SCAN+rVV10 of a compound of Pb, Bi or Po can be far wider than the real one, as it is in PbTe and Bi₂Te₃.", "With spin–orbit coupling a gap in r²SCAN+rVV10 is usually too narrow, so it needn't be nearer the real one than the gap without."], "caution": "Some of these results are doubtful; see the notes after them.", "values": {"refractive_index_at_long_wavelengths": 1.95, "electronic_permittivity": 3.81, "refractive_index_at_589_nm": 2.01, "refractive_index_at_589_nm_by_polarisation": {"nearly perpendicular to the ab plane": 1.97, "at 3° from a": 2.03, "along b": 2.03}, "birefringence_at_long_wavelengths": 0.057, "birefringence_at_589_nm": 0.062, "abbe_number": 23, "onset_of_direct_absorption_at_1_per_μm_eV": 4.73, "onset_above_band_gap_eV": 0.15, "onset_of_direct_absorption_at_10_per_μm_eV": 4.89, "direct_absorption_at_589_nm_per_μm": 0, "efficiency_of_an_ideal_solar_cell_0.5_μm_thick_by_direct_absorption_percent": 0.0}, "structure": {"cell": {"a": 6.697, "b": 11.622, "c": 6.297, "beta": 110.55}, "sites": [["Bi", "2a", 0, 0, 0], ["In", "2a", 0, 0.3318, 0], ["Cl", "4c", 0.2299, 0.1769, 0.2536], ["Cl", "4c", 0.2297, 0.3342, 0.7562], ["Cl", "4c", 0.24, 0.4852, 0.2495]], "relaxed_in": "r²SCAN+rVV10", "starting_structure": "a calculated one from the Open Quantum Materials Database"}, "ground_state": {"method": "r²SCAN+rVV10", "program": "dft", "energy_above_hull_meV_per_atom": 17, "magnetic_order": "none"}, "notes_on_the_results": {"notes": ["Every transition is moved up by 0.63 eV, which makes the least direct gap 4.73 eV, as in HSE06. The band gap in HSE06 is 4.58 eV, and without phonons nothing is absorbed between the two.", "The transition across r²SCAN+rVV10's least direct gap, at a point near k = (0.05, 0, 0.21), is weak: its Kane energy 2|p|²/m is 0.78 eV, as a mean over polarisations. The first transition at that point whose mean Kane energy is 1 eV or more lies 0.75 eV higher.", "The polarisations' onsets lie close together: their spread, from where one reaches 1 per μm to where all do, is 0.03 eV.", "Up to 12 eV, the mean ε₂, smoothed by 0.1 eV, has peaks of 7.6 at 5.7 eV, 6.8 at 6.4 eV and 4.3 at 9.9 eV.", "Spin–orbit coupling, which is left out, narrows the least direct gap by 0.94 eV, and may move the onsets by as much."]}, "run_times": {"this_property": ["HSE06 single point with band energies (8 atoms, 3×3×3 k-mesh, bands at 9 k-points): 19 s on 16 vCPUs (Intel Xeon).", "r²SCAN+rVV10 single point with independent-particle optics (8 atoms, 80 k-points, 77 bands, k·p interpolation between the k-points): 73 s on 4 vCPUs (Intel Xeon).", "r²SCAN+rVV10 single point with independent-particle optics (8 atoms, 80 k-points, 1 k-point for the optics, 21 empty bands): 29 s on 4 vCPUs (AMD EPYC).", "Together these used 12 vCPU-minutes."]}}